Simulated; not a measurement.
{"formula": "Dy3CuSiSe7", "space_group": "P6_3", "property": "band gap", "method": {"name": "HSE06, without phonons or spin–orbit coupling", "program": "our DFT code", "known_error": "In our tests on 80 compounds of Cu or Ag, HSE06 missed the measured gap by 0.35 eV on average, and was usually too narrow."}, "notes": ["HSE06's band edges were sought on its k-mesh, at points where the ground state's bands lie at or near their edges, and where its own levels pointed to a narrower gap. So a place that symmetry doesn't fix is usually taken from those bands, and is only rough.", "Real 4f levels can lie within the gap, and absorb light below it.", "Coordinates of k are in the reciprocal axes of the conventional cell.", "The remaining notes are on the crystal's structure and ground state.", "Dy is calculated as trivalent, with its 4f electrons held in the core, so their moment and levels are left out. Its PAW file is pslibrary's, regenerated with an added f projector that was set by agreement with VASP."], "structure": {"cell": {"a": 10.275, "c": 6.025}, "sites": [["Dy", "6c", 0.135, 0.3566, 0], ["Cu", "2a", 0, 0, 0.4453], ["Si", "2b", "1/3", "2/3", 0.5902], ["Se", "2b", "1/3", "2/3", 0.216], ["Se", "6c", 0.101, 0.2606, 0.4628], ["Se", "6c", 0.1006, 0.5778, 0.7431]], "relaxed_in": "r²SCAN", "starting_structure": "a calculated one from the Materials Project"}, "values": {"band_gap_eV": 2.43, "gap_type": "indirect", "valence_top_at": "near k = (0, 0, 0.19)", "conduction_bottom_at": "K", "least_direct_gap_eV": 2.67, "least_direct_gap_at": "near k = (0, 0, 0.29)"}, "ground_state": {"method": "r²SCAN", "program": "our DFT code", "energy_above_hull_meV_per_atom": 0, "band_gap_eV": 1.9, "magnetic_order_without_4f_moments": "none"}, "run_times": {"this_property": ["Our DFT code, HSE06 single point with band energies (24 atoms, 36 k-points, bands at 5 k-points): 6.8 min on 32 vCPUs (AMD EPYC)."]}}